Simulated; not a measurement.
{"formula": "Ti2FeIrSb2", "space_group": "R3m", "property": "optical response and colour of a metal", "method": {"name": "r²SCAN", "program": "dft", "known_error": "In our tests on 21 metals, its reflectance near 633 nm missed the measured one by 4 percentage points in the median, but by 19 to 28 in copper, TiN and AuAl₂, and in an earlier test by 38 in VN."}, "notes": ["The spectrum is that of independent particles, without local fields or spin–orbit coupling. The free electrons' damping isn't calculated, but taken as 0.1 eV. The transitions between bands are smeared by 0.1 eV, and their lifetimes, which would smooth peaks and dips, are left out.", "A reflectance is a flat surface's at normal incidence, and the colour is that of its mirror reflection in daylight. They and ε are means over polarisations. The film is free-standing and has that mean ε, and the sunlight is AM1.5G. The sphere is far smaller than the wavelength, and a value for a range is a mean over photon energy.", "These are the figures of the magnetic order that is given, and can change much with that order. The plasma energy and colour can be far off if the moments are false.", "The lowest plasmon is taken as the first energy at which ε₁ rises through zero with an ε₂ under 2, or under 5 if that zero is sharp. The strongest peak of energy loss can lie far higher. Over 8 eV ε₁ often grazes zero, so the plasmon can be many eV wide, and another zero could have counted. Its energy hasn't been tested against measurement.", "The remaining notes are on the crystal's structure and ground state.", "r²SCAN puts the magnetic metals Cr, Fe and Co too low in energy beside many of their compounds, so one that has been made can seem unstable, most of all where that element is among its competing phases.", "r²SCAN can give a metal moments that are too large, or that the real one lacks, and can choose the wrong order."], "caution": "The crystal's structure or ground state is in some doubt; see the notes after the results.", "structure": {"cell": {"a": 4.27, "c": 21.162}, "sites": [["Ti", "3a", 0, 0, 0], ["Ti", "3a", 0, 0, 0.4961], ["Fe", "3a", 0, 0, 0.1236], ["Ir", "3a", 0, 0, 0.6242], ["Sb", "3a", 0, 0, 0.2438], ["Sb", "3a", 0, 0, 0.7505]], "relaxed_in": "r²SCAN", "starting_structure": "a calculated one, made by putting other elements into a structure from the Materials Project or the Crystallography Open Database and relaxing it with the learned potential PET-OMat"}, "values": {"unscreened_plasma_energy_of_free_electrons_eV": 1.62, "polarisation_of_plasmon_and_onset": "none, as they are those of the mean ε", "lowest_plasmon_eV": 16.56, "interband_onset_eV": null, "reflectance_percent": {"450 nm": 48, "550 nm": 47, "633 nm": 45, "650 nm": 45}, "permittivity_at_633_nm": {"ε1": 18, "ε2": 13}, "interband_ε2": {"0.5 eV": 10, "0.75 eV": 6.0, "1 eV": 4.7, "1.25 eV": 7.9, "1.5 eV": 11, "2 eV": 13, "3 eV": 19, "5 eV": 9.8}, "colour_CIELAB": {"L*": 74, "a*": -2, "b*": -2, "C*": 3}, "sunlight_absorbed_by_an_opaque_piece_percent": 56, "daylight_through_a_10_nm_film_percent": 23, "width_of_hyperbolic_range_eV": 0.0, "absorption_of_a_small_sphere_in_water_um2_per_um3": {"400 to 700 nm": 7.7, "700 to 1350 nm": 2.2}, "mean_interband_ε2_from_800_to_2500_nm": 7.3}, "ground_state": {"method": "r²SCAN", "program": "dft", "energy_above_hull_meV_per_atom": 34, "magnetic_order": "ferrimagnetic", "kind_of_order_is_decided_in_this_method": false}, "notes_on_the_results": {"notes": ["The mean ε₁ first rises through zero at 0.49 eV, but with an ε₂ of 13 that is too damped to count as a plasmon. The lowest zero that is sharp, or has little loss, is the plasmon at 16.56 eV.", "Up to 8 eV, the mean ε₂ of the transitions between bands has local peaks of 21 at 2.6 eV and 20 at 4.1 eV. It is already over 1 at 0.3 eV, the lowest energy that is looked at, so no onset is given. A clear window, in which it stays under 1 just above the plasmon, is looked for only where the plasmon lies under 5 eV.", "Between 0.5 and 5 eV, a small sphere of it in water absorbs with its most prominent peak at 0.55 eV, where its cross-section for each volume is 3.9 μm² per μm³ and ε is 0.98 + 10i for the polarisation that absorbs most. By 5 eV that cross-section has risen further, to 54. The sphere's plasmon needs ε₁ near −3.5 and a small ε₂.", "From 0.40 eV to 0.53 eV, ε₁ is negative for one polarisation and positive for another, and that is the widest of several such stretches. But to count as hyperbolic it has to be larger in size than ε₂ in both, and no such range is 0.05 eV wide. Within that stretch it comes nearest at 0.46 eV, where ε is −5.3 + 17i across c and 4.6 + 12i along c.", "The remaining notes are on the crystal's structure and ground state.", "The magnetic order is undecided, since the lowest states are too close to rank with confidence."]}, "run_times": {"this_property": ["r²SCAN single point with independent-particle optics (6 atoms, 864 k-points, 97 bands, k·p interpolation between the k-points, spin-polarised): 2.5 min on 4 vCPUs (AMD EPYC)."]}}